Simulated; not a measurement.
{"formula": "YZr2Cu4Ge4", "space_group": "Immm", "property": "orbital make-up of the electronic states", "method": {"name": "r²SCAN, with Löwdin's projections of the states", "program": "our DFT code", "known_error": "In our tests on 61 crystals, our DFT code and VASP agreed within 0.05 eV on a centre and 1 point on a share nine times in ten, but another choice of orbitals often changes a share by 10 to 60% of itself, and typically moves a centre by 0.1 eV, or by 0.3 for an early metal's d and 0.7 for a metal's p."}, "notes": ["Our DFT code projects the states on free atoms' orbitals, made orthogonal by Löwdin's method, and our own script averages over energy, so counts and shares are approximate.", "A shell's centre is the mean energy of the middle 80% of its filled states, over all its element's atoms, and its marks are the means around their 10% and 90% points. Its count includes its share of the bonds, so a formally empty shell has one too.", "Energies are from the Fermi level, and states are counted down to −12 eV, or −17 for Y 4d, Zr 4d, Ge 4s and Ge 4p. A shell may have gaps between its marks, so its centre is a mean and needn't be a level. Weight in a distant band can pull a mark far out, and the centre too.", "Densities of states are of both spins, and are converged to about 5%, except beside narrow peaks and in dips. Those at the Fermi level are averaged over about 0.1 eV, so beside a steep edge they take in its tail.", "The rest of the states lies in shells that aren't named, such as most elements' outer s, or in no orbital, as between the atoms. Most metals' empty p shells aren't projected on, so their neighbours' counts and shares take in part of that weight.", "The d shell of Y is wide enough to take in part of the neighbours' states, so its weight in the filled states and at the Fermi level can be too high."], "structure": {"cell": {"a": 4.02, "b": 6.657, "c": 13.384}, "sites": [["Y", "2a", 0, 0, 0], ["Zr", "4j", 0.5, 0, 0.3752], ["Cu", "8l", 0, 0.3087, 0.3282], ["Ge", "4h", 0, 0.1897, 0.5], ["Ge", "4i", 0, 0, 0.2204]], "relaxed_in": "r²SCAN", "starting_structure": "a calculated one, made by putting other elements into a structure from the Materials Project or the Crystallography Open Database and relaxing it with the learned potential PET-OMat"}, "values": {"filled_shells": {"Y 4d": {"electrons_per_atom": 2.3, "centre_eV": -2.98, "lower_mark_eV": -8.3, "upper_mark_eV": -0.5}, "Zr 4d": {"electrons_per_atom": 3.1, "centre_eV": -2.82, "lower_mark_eV": -7.3, "upper_mark_eV": -0.5}, "Cu 3d": {"electrons_per_atom": 9.7, "centre_eV": -3.94, "lower_mark_eV": -5.0, "upper_mark_eV": -2.7}, "Ge 4s": {"electrons_per_atom": 1.4, "centre_eV": -9.73, "lower_mark_eV": -11.3, "upper_mark_eV": -5.0}, "Ge 4p": {"electrons_per_atom": 3.3, "centre_eV": -3.77, "lower_mark_eV": -6.5, "upper_mark_eV": -1.4}}, "states_at_the_fermi_level_per_eV_per_atom": 0.38, "mean_states_per_eV_per_atom_in_ranges_from_the_fermi_level": {"−1.5 to 0 eV": 0.3, "−0.3 to 0 eV": 0.31, "0 to 0.3 eV": 0.45, "0 to 1.5 eV": 0.48}, "shares_at_the_fermi_level_percent": {"Zr 4d": 50, "Ge 4p": 15, "Y 4d": 15, "Cu 3d": 9, "Ge 4s": 2, "the rest": 9}, "states_at_the_fermi_level_per_eV_per_atom_of_its_element": {"Y 4d": 0.63, "Zr 4d": 1.05, "Cu 3d": 0.094, "Ge 4s": 0.018, "Ge 4p": 0.16}}, "ground_state": {"method": "r²SCAN", "program": "our DFT code", "energy_above_hull_meV_per_atom": 31, "magnetic_order": "none"}, "notes_on_the_results": {"notes": ["Within 1.5 eV of the Fermi level the density of states, per eV and atom and averaged over about 0.1 eV, is highest (0.57) at +0.40 eV. Within 1.5 eV of the Fermi level it is lowest (0.17) at −0.65 eV."]}, "run_times": {"this_property": ["Our DFT code, r²SCAN single point with density of states (11 atoms, 9×9×9 k-mesh, 17×17×17 k-mesh for the density of states): 65 s on 16 vCPUs (AMD EPYC)."]}}